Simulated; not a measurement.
{"formula": "K2TlUSe4", "space_group": "P2/m", "property": "orbital make-up of the electronic states", "method": {"name": "r²SCAN+rVV10, with Löwdin's projections of the states", "program": "our DFT code", "known_error": "In our tests on 61 crystals, our DFT code and VASP agreed within 0.05 eV on a centre and 1 point on a share nine times in ten, but another choice of orbitals often changes a share by 10 to 60% of itself, and typically moves a centre by 0.1 eV, or by 0.3 for an early metal's d and 0.7 for a metal's p."}, "notes": ["Our DFT code projects the states on free atoms' orbitals, made orthogonal by Löwdin's method, and our own script averages over energy, so counts and shares are approximate.", "A shell's centre is the mean energy of the middle 80% of its filled states, over all its element's atoms, and its marks are the means around their 10% and 90% points. Its count includes its share of the bonds, so a formally empty shell has one too.", "Energies are from the valence-band top, and states are counted down to −12 eV, or −17 for K 3p, Tl 6s, Tl 6p, U 6d and Se 4p. A shell may have gaps between its marks, so its centre is a mean and needn't be a level. Weight in a distant band can pull a mark far out, and the centre too.", "In reality the 5f states of U are much changed by spin–orbit coupling and by correlation, which are left out, so their figures are only a rough guide.", "The shares of the highest filled and the lowest empty state are means over any states that are degenerate with them. Those within 0.3 eV can differ, since a flatter band nearby can outweigh that state.", "The rest of the states lies in shells that aren't named, such as most elements' outer s, or in no orbital, as between the atoms. Most metals' empty p shells aren't projected on, so their neighbours' counts and shares take in part of that weight.", "The d shell of U is wide enough to take in part of the neighbours' states, so its weight in the filled states can be too high.", "These states are calculated without spin–orbit coupling, which would split Se 4p and Tl 6p, and could mix or swap the make-up of the band edges.", "The remaining notes are on the crystal's structure and ground state.", "A partly filled 5f shell has several states in r²SCAN, and a calculation can end in one that is up to 0.1 eV per atom above the lowest, with another gap and another ranking of the magnetic orders.", "The ground state's moments on uranium are the spins alone, without the orbital moments that spin–orbit coupling brings. The real moments on uranium, and their order, may be quite different, or they may vanish.", "r²SCAN puts the filled 5f levels of uranium too high and the empty ones too low, so the real gap may be much wider than r²SCAN's.", "The ground state's two gaps alone don't show whether spin–orbit coupling has inverted the bands.", "With spin–orbit coupling a gap in r²SCAN+rVV10 is usually too narrow, unless the bands are inverted, so it needn't be nearer the real one than the gap without.", "r²SCAN+rVV10 can choose the wrong magnetic order, or give one to a crystal that really has none."], "structure": {"cell": {"a": 7.714, "b": 4.293, "c": 7.878, "beta": 108.11}, "sites": [["K", "1a", 0, 0, 0], ["K", "1f", 0, 0.5, 0.5], ["Tl", "1e", 0.5, 0.5, 0], ["U", "1g", 0.5, 0, 0.5], ["Se", "2m", 0.2914, 0, 0.715], ["Se", "2n", 0.2952, 0.5, 0.2927]], "relaxed_in": "r²SCAN+rVV10", "starting_structure": "a calculated one from the Alexandria database"}, "values": {"filled_shells": {"K 3p": {"electrons_per_atom": 6.0, "centre_eV": -13.82, "lower_mark_eV": -14.4, "upper_mark_eV": -13.0}, "Tl 6s": {"electrons_per_atom": 1.9, "centre_eV": -4.01, "lower_mark_eV": -5.3, "upper_mark_eV": -0.3}, "Tl 6p": {"electrons_per_atom": 1.1, "centre_eV": null, "lower_mark_eV": null, "upper_mark_eV": -1.3}, "U 6d": {"electrons_per_atom": 2.6, "centre_eV": null, "lower_mark_eV": null, "upper_mark_eV": -1.3}, "U 5f": {"electrons_per_atom": 2.8, "centre_eV": -1.03, "lower_mark_eV": -2.0, "upper_mark_eV": -0.4}, "Se 4p": {"electrons_per_atom": 4.6, "centre_eV": -1.99, "lower_mark_eV": -3.4, "upper_mark_eV": -0.8}}, "shares_within_0.3_eV_of_the_valence_band_top_percent": {"Se 4p": 47, "U 5f": 22, "Tl 6s": 22, "U 6d": 5, "the rest": 3}, "shares_within_0.3_eV_of_the_conduction_band_bottom_percent": {"U 5f": 80, "Se 4p": 14, "U 6d": 2, "Tl 6s": 1, "the rest": 2}, "shares_of_the_highest_filled_state_percent": {"U 5f": 44, "Se 4p": 36, "Tl 6s": 17, "the rest": 3}, "shares_of_the_lowest_empty_state_percent": {"U 5f": 79, "Se 4p": 10, "U 6d": 7, "Tl 6s": 1, "the rest": 2}}, "ground_state": {"method": "r²SCAN+rVV10", "program": "our DFT code", "energy_above_hull_meV_per_atom": 30, "magnetic_order": "antiferromagnetic"}, "notes_on_the_results": {"notes": ["Part of Tl 6p lies far down, among the s bands, which pull its lower mark down to −12.1 eV, and can pull its centre too, which comes out at −3.87 eV, so neither is given as a value.", "Part of U 6d lies far down, among the s bands, which pull its lower mark down to −12.2 eV, and can pull its centre too, which comes out at −3.94 eV, so neither is given as a value.", "The highest energy at which K 3p holds most of the states is −13.13 eV, and the next band begins 0.20 eV above that."]}, "run_times": {"this_property": ["Our DFT code, r²SCAN+rVV10 single point with density of states (16 atoms, 4×4×4 k-mesh, 8×8×8 k-mesh for the density of states, spin-polarised): 2.8 min on 16 vCPUs (Intel Xeon)."]}}